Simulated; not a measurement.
{"film": "amorphous In–Ga oxide (In:Ga = 1:5)", "defect": "one H in an oxygen vacancy", "method": "Plane-wave PAW DFT in VASP 6.6.1, with the potentials In_d, Ga_d_GW, Zn, O and H, at 450 eV, in a periodic amorphous cell of about 72 metal atoms, made self-consistent at the one k-point (¼, ¼, ¼). Each run begins with a rough one in PBEsol, which in a charged cell gives a BRMIX warning, as it starts from neutral atoms. Every run is a single point at a structure that r²SCAN relaxed in our DFT code, in a cell that a learned potential had quenched. A defect's structure is a minimum from a search about one site. It needn't be the lowest there, nor its charge the stable one. The cell has one defect for about 100 O, and a uniform background cancels any charge. Its O are matched to the perfect film's by the least movement, which also names any vacant site, and a distance from the defect is from the nearest of that site and its H. r²SCAN and LAK are meta-GGAs, and HSE06 is a screened hybrid. A shift is a core electron's binding energy, as XPS sees it, less its element's mean in the perfect cell. An initial-state shift has no hole, and is that of the depth of r²SCAN's 1s level, for the metals too. A shift with the hole comes from the cost in total energy of taking an electron from one atom's O 1s, In 3d, Ga 2p or Zn 2p shell and out of the cell, while the valence electrons relax, without spin, and the atoms and the other core electrons are held. That cost less the 1s level's depth is set against its mean over eight O, or two atoms of that metal, drawn at random from the perfect cell, and the difference is added to the initial-state shift. A defect's cell is aligned with the perfect one on the levels of the half of the atoms that lie furthest from the defect. The atoms described are any hydroxyl's O, the nearest metal to any H on metal and, where electrons are trapped, the nearby metal or pair of metals whose spheres gain most s electrons in r²SCAN. Beside an H, those must also match the metals that hold the electrons in our DFT code. If that leaves no O or no metal, the most changed one is added, which is that within 4 Å whose 1s level the defect moves most, up or down. In, Ga and Zn count as bonded to O within 2.65, 2.35 and 2.5 Å, and to H within 2.45, 2.2 and 2.25, and H to O within 1.3.", "film's_making": "The film is modelled by 8 cubic, periodic and stoichiometric cells of 180 atoms, with no surface and no hydrogen of their own. A learned potential cooled each from a melt, at 10 K/ps from 1,900 to 700 K, at no pressure. r²SCAN relaxed the cells to zero pressure, though a cube keeps a shear stress of about 1 GPa, and aged them: it put a vacancy (neutral, and +2) or a proton at each O, or a hydride beside each metal atom, relaxed, undid that and relaxed again, and kept any form that was over 0.04 eV lower with no O–O or metal–metal bond. A wider search can still find lower ones. A sputtered or ALD film isn't made so, and its structure may differ.", "known_errors": "An initial-state shift can have the wrong sign beside a defect: in our first 450 or so defects, r²SCAN's hole added 0.4 to 1.0 eV at a hydroxyl, and took 0.3 to 1.0 eV from a metal with trapped electrons, 0.2 ± 0.1 from a hydride's metal and 0.1 ± 0.2 from an O beside a vacancy. Beside a charged defect that was alone, with no free carriers, the shifts would be roughly 0.2 eV higher for each positive charge and lower for each negative one, which can be 100% of them, and that isn't added. The few drawn atoms leave the zero of the shifts with a hole unsure by about 0.04 eV, or 8% of a shift of 0.5 eV. In five defects' cells, a cutoff of 600 eV or four k-points moved r²SCAN's shifts by at most 0.01 eV, or 2% of their mean size. Between gases, such shifts were within about 5% of those of PySCF with all electrons, though each metal had only two or three gases. No larger cell was tried, and no second code has repeated a film.", "lab_check": "Against hydroxyls' measured O 1s shifts in eight crystalline hydroxides and oxyhydroxides, r²SCAN's were 14% (0.16 eV) off on average, mostly too small, which passes our bar of 25%. LAK's and HSE06's were 12% off. In amorphous InGaZnO₄, ZnGa₂O₄ and ZnAl₂O₄, seven separations of O 1s from a metal's line, less the same in that metal's own oxide, were 92% (0.23 eV) off in r²SCAN, which misses that bar, though the sources themselves scatter by 0.1 to 0.3 eV. The shifts of metal–metal bonds in GaSe and InSe had the right sign and were 33% too small, but are too few for a test. No shift at a vacancy or a hydride was checked.", "series": "XPS shifts: single H atoms in oxygen vacancies in amorphous In–Ga oxide (In:Ga = 1:5)", "cell": {"name": "cell 3, site 95", "atoms_with_no_defect": "In12 Ga60 O108", "side_Å": 13.06, "film's_density_g/cm³": 5.5}, "charge": "−1", "hydrogen_is": "H on metal", "metals_about_the_vacant_site_in_the_perfect_film": "Ga3", "atoms_within_4_Å_of_the_defect_or_described_below,_by_their_numbers_in_this_cell,_xyz_in_Å": "the vacant site: -0.26 -0.48 0.04; H 179: 0.00 0.00 0.00; Ga 39: -1.19 0.95 -0.56; Ga 30: 1.15 -0.91 1.06; O 99: -0.12 -2.41 0.84; O 86: -2.61 -0.82 0.57; Ga 22: -1.87 -2.53 0.28; O 114: 2.40 0.58 1.25; O 147: -0.36 2.07 -1.80; O 79: -1.71 2.08 0.84; O 139: 1.54 -0.11 -2.48; O 173: 2.53 -1.54 -0.03; O 104: 0.81 -1.16 2.85; O 128: -2.58 0.54 -1.81; O 124: -1.98 -2.53 -1.63; O 120: 1.14 3.06 0.38; Ga 41: 2.13 -2.03 -1.81; Ga 68: -0.31 -2.69 2.69; Ga 47: 2.00 2.26 1.78; O 172: 0.74 -3.11 -2.11; Ga 54: 1.24 2.98 -1.48; Ga 20: -0.52 3.49 1.36; Ga 71: -0.76 -2.91 -3.00; Ga 31: -4.08 -0.18 -0.89; Ga 23: 3.93 -0.10 0.35; O 161: 0.54 2.72 2.82; In 5: -3.12 -4.53 1.42", "about_this_form": ["A wider search in r²SCAN has since found a lower form at this site and charge.", "Its H is bonded as at charge +1, and metals nearby trap the two further electrons. Except in Ga-rich films with no In, such forms nearly always lie over their site's form at +1 in HSE06, even with the Fermi level at the conduction edge.", "The film doesn't go back once this defect is undone, so its changes include a lasting rearrangement."], "atoms": [{"line": "O 1s of atom 104", "is": "the most changed O within 4 Å", "neighbours_(and_how_many_O_each_metal_has)": "Ga at 1.85 Å (4 O), Ga at 1.90 Å (4 O), Ga at 1.92 Å (5 O)", "from_the_defect_Å": 3.09, "in_the_perfect_film": "Ga at 1.82 Å (4 O), Ga at 1.90 Å (4 O), Ga at 1.96 Å (5 O)", "moved_from_there_Å": 0.46, "initial-state_shift_in_r²SCAN_eV": -0.2, "of_which_the_change_from_the_perfect_film_eV": -0.75, "shift_with_the_hole_eV": {"r²SCAN": -0.14, "LAK": -0.13, "HSE06": -0.13}}, {"line": "Ga 2p of atom 39", "is": "the nearest metal to an H on metal", "neighbours": "O at 1.87, 1.87 and 1.91 Å; H at 1.62 Å; nearest metal Ga at 2.98 Å", "from_the_defect_Å": 1.62, "in_the_perfect_film": "O at 1.82, 1.84, 1.87 and 1.90 Å; nearest metal Ga at 2.94 Å", "moved_from_there_Å": 0.09, "initial-state_shift_in_r²SCAN_eV": 0.73, "of_which_the_change_from_the_perfect_film_eV": 0.35, "shift_with_the_hole_eV": {"r²SCAN": 0.54, "LAK": 0.56, "HSE06": 0.56}}, {"line": "In 3d of atom 5", "is": "a metal with a share of the trapped electrons", "neighbours": "O at 2.11, 2.12 and 2.13 Å; nearest metal Ga at 2.62 Å", "from_the_defect_Å": 5.15, "in_the_perfect_film": "O at 2.07, 2.10, 2.13, 2.24 and 2.30 Å; nearest metal Ga at 3.02 Å", "moved_from_there_Å": 0.22, "s_electrons_gained_in_r²SCAN": 0.15, "initial-state_shift_in_r²SCAN_eV": 0.23, "of_which_the_change_from_the_perfect_film_eV": -0.28, "shift_with_the_hole_eV": {"r²SCAN": -0.11, "LAK": -0.14, "HSE06": -0.13}}, {"line": "Ga 2p of atom 22", "is": "a metal with a share of the trapped electrons", "neighbours": "O at 1.84, 1.88 and 1.91 Å; nearest metal In at 2.62 Å", "from_the_defect_Å": 2.62, "in_the_perfect_film": "O at 1.85, 1.85, 1.92, 2.02 and 2.04 Å; nearest metal Ga at 3.03 Å", "moved_from_there_Å": 1.04, "s_electrons_gained_in_r²SCAN": 0.14, "initial-state_shift_in_r²SCAN_eV": 0.16, "of_which_the_change_from_the_perfect_film_eV": 0.06, "shift_with_the_hole_eV": {"r²SCAN": -0.26, "LAK": -0.33, "HSE06": -0.28}}], "other_atoms_within_4_Å": {"columns": "the atom (and its neighbours), its distance from the defect in Å, its initial-state shift in r²SCAN, and the change in that from the perfect film, in eV", "rows": ["Ga 30 (4 O and 1 H, was 4 O) 1.79 0.52 0.04", "O 99 (Ga3, was InGa2) 2.10 0.07 -0.11", "O 86 (Ga3) 2.43 0.21 0.38", "O 114 (Ga3) 2.76 0.33 -0.39", "O 147 (InGa2) 2.77 0.20 0.04", "O 79 (Ga3) 2.82 0.35 0.03", "O 139 (Ga3) 2.92 0.07 0.12", "O 173 (InGa3) 2.97 0.39 -0.01", "O 128 (Ga3) 3.13 0.72 0.13", "O 124 (Ga3) 3.16 0.67 0.56", "O 120 (Ga3) 3.28 -0.09 -0.14", "Ga 41 (5 O) 3.39 -0.36 -0.07", "Ga 68 (4 O) 3.45 -0.25 -0.23", "Ga 47 (4 O) 3.50 0.05 -0.04", "O 172 (Ga2, was Ga3) 3.54 -0.73 -0.62", "Ga 54 (4 O) 3.55 0.03 0.03", "Ga 20 (5 O) 3.78 0.09 0.05", "Ga 71 (4 O, was 5 O) 3.92 -0.11 0.00", "Ga 31 (5 O) 3.95 0.59 0.18", "Ga 23 (5 O) 3.95 0.01 -0.12", "O 161 (InGa2) 3.96 0.33 0.09"]}, "initial-state_shifts_in_r²SCAN_of_the_cell's_107_O": {"mean_change_from_the_perfect_film_of_the_13_within_4_Å_eV": -0.05, "greatest_eV": {"here": 1.07, "at_the_same_sites_in_the_perfect_film": 0.94}, "number_over_+0.8_eV": {"here": 1, "at_the_same_sites_in_the_perfect_film": 2}}, "rough_addition_to_the_shifts_beside_the_defect_if_it_were_alone,_with_no_background_or_free_carriers,_as_a_point_charge_in_the_film's_calculated_static_permittivity_eV": -0.22, "mean_seconds_for_one_hole_on_16_vCPUs,_with_the_last_two_starting_from_r²SCAN's_orbitals": {"the start in PBEsol": 266, "r²SCAN": 348, "LAK": 462, "HSE06": 2603}, "run_times": ["r²SCAN ground state, with core levels and field gradients, in VASP, 2 runs (180 atoms): 595 to 642 s each on 16 vCPUs (AMD EPYC, Intel Xeon).", "single points with a core hole in r²SCAN, then LAK, then HSE06, in VASP, 4 runs (180 atoms): 2,890 to 4,490 s each on 16 vCPUs (AMD EPYC, Intel Xeon).", "LAK ground state, with core levels and field gradients, in VASP (180 atoms): 962 s on 16 vCPUs (Intel Xeon).", "HSE06 ground state, with core levels and field gradients, in VASP (180 atoms): 2,740 s on 16 vCPUs (AMD EPYC)."]}